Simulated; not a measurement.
{"step": "cyclo[CCCHCHCH]* → CCHCHCHC*", "face": "Ir(100)", "about": "Part of a network of reactions for the thermal atomic layer deposition of Ir on itself. The slab was cut from the crystal at rev-vdW-DF2's lattice (a = 3.859 Å), and is 7.7 Å thick, with its lowest 60% of atoms held. In rev-vdW-DF2 its surface energy is 22% above that of the lowest face that was tried, (111). In rev-vdW-DF2's tests of this slab with Cl, CO and an adatom, a finer k-mesh than the energies' moved an energy of adsorption by up to 0.009 eV (0.5%), a wider cell (where the site was the same) by 0.02 eV (0.9%), and more held layers by 0.06 eV (3.3%), where the percentages are of those energies' mean size. This face is as it was cut. A real clean Ir(100) takes on a denser, nearly hexagonal top layer, which many adsorbates undo, and which wasn't calculated.", "method": "Plane-wave PAW DFT in our DFT code. rev-vdW-DF2 made the structures and vibrations, from starts that learned potentials proposed, and r²SCAN+rVV10, optB88-vdW and RPBE are single points on those structures. optB88-vdW is close kin to rev-vdW-DF2, so their agreement shows little, and RPBE has no dispersion, so it binds large fragments too weakly. A star marks what is adsorbed. Each fragment is alone in its cell on a clean face, where a film that grows is crowded and rough. Energies are electronic, with no zero-point energy unless they say so. The slab is Ir80, with its lowest 48 atoms held, in a cell of 1.19 nm² by 25 Å, with a dipole correction. Its k-mesh is 2×2 shifted for structures and 3×3 shifted for energies, which are extrapolated from a Gaussian smearing of 0.2 eV. Each energy had a search for lower electronic states. rev-vdW-DF2's also tested for a magnet, and the other methods have spin only where it found one. Wavenumbers are with the slab held still, so by the reduced mass the stretch of a bond to one of its atoms is too low, by up to about half where that atom is much the lighter. Reactants and products are each at their lowest found, and apart, from runs that aren't among those timed here. Atoms count as bonded within 1.22 times the sum of their covalent radii plus 0.1 Å, and hollows of different stacking aren't told apart.", "search": "The learned potential PET-MAD began 18 scans and 40 guesses with the bonds half made, and refined the lowest, which it also tried at 24 other places. Another learned potential climbed from 32 copies of the lowest tops. DFT tried 2 of the lowest paths, and a lower one may exist. Moves between sites and conformers are taken to be faster than the step. One calculator jumped between all these structures, which is the likely cause of any warning on its trajectory's energy.", "known_errors": ["Against 15 barriers of small molecules on Ru, Rh, Ir and NiAl, derived from measurements (three are those of functionals that match molecular beams, one of them RPBE), the mean absolute error was 0.41 eV (46% of the mean size) in rev-vdW-DF2, 0.50 (55%) in r²SCAN+rVV10, 0.35 (39%) in optB88-vdW and 0.16 (18%) in RPBE. On average rev-vdW-DF2 put the 7 from the gas 0.56 eV (77%) too low, the 5 splittings on the surface 0.29 eV (31%) too low and the 3 recombinations 0.28 eV (22%) too high. In rev-vdW-DF2, 29 differences between them of over 0.2 eV (0.87 on average) were 58% off, and 86% had the right sign. So rev-vdW-DF2 missed our pass mark (0.2 eV and 25%, with differences under 50% off and 85% right in sign). RPBE met it. Trends between faces are barely tested. No measured case had a halogen, a precursor or a large ligand, or was on Mo or a silicide.", "A random 162 steps were searched again on PET-MAD alone, about three times as hard and from another seed. In rev-vdW-DF2 its top was over 0.1 eV lower (about 14% of a typical barrier) in 24, and that much higher in 11. Only 10 of the lower ones were converged saddles that lead to the products, and those were at most 0.5 eV lower.", "As a test of the program alone, VASP made r²SCAN+rVV10 single points on the same structures for 1099 steps of smaller fragments without spin. Its barriers differed from our DFT code's by a mean 0.004 eV (0.6% of their mean size), and by at most 0.03."], "outcome": "The top is a saddle that was converged on DFT's forces, with a negative curvature along its mode. DFT relaxations from its two sides gave the structures before and after it. Those could stop at 0.05 eV/Å, so either may be a shelf and no true minimum.", "top_above_the_reactants_eV": {"rev-vdW-DF2": 0.94, "r²SCAN+rVV10": 1.04, "optB88-vdW": 0.83, "RPBE": 0.72, "range": "0.32 eV, 36% of their mean size (0.21 eV without RPBE)"}, "reaction_energy_eV": {"rev-vdW-DF2": -0.36, "r²SCAN+rVV10": -0.5, "optB88-vdW": -0.32, "RPBE": -0.27, "range": "0.23 eV, 63% of their mean size (0.18 eV without RPBE)", "signs": "agree"}, "rates": {"about": "By transition-state theory, at kT/h over the highest in free energy of the top and the two sides, with no tunnelling, diffusion or count of equivalent paths. Where two fragments meet, a constant is per site, and is to be multiplied by both coverages. The adsorbate's atoms vibrate harmonically on a rigid slab, with imaginary modes and those under 50 cm⁻¹ raised to that, which understates the entropy of what is loosely bound.", "°C": [200, 300, 400], "forward": {"rev-vdW-DF2_zero_point_change_to_the_top_eV": -0.08, "rev-vdW-DF2_prefactor_over_the_top_at_300_°C_per_s": "6.9e+13", "log10_rate_constant_per_s": {"rev-vdW-DF2": [4.6, 6.3, 7.5], "r²SCAN+rVV10": [3.5, 5.4, 6.8], "optB88-vdW": [5.8, 7.3, 8.3], "RPBE": [6.9, 8.2, 9.1], "range": [3.4, 2.8, 2.3], "range_without_RPBE": [2.3, 1.9, 1.5]}}, "backward": {"rev-vdW-DF2_zero_point_change_to_the_top_eV": -0.04, "rev-vdW-DF2_prefactor_over_the_top_at_300_°C_per_s": "6.9e+13", "log10_rate_constant_per_s": {"rev-vdW-DF2": [0.3, 2.7, 4.5], "r²SCAN+rVV10": [-2.2, 0.7, 2.7], "optB88-vdW": [2.0, 4.1, 5.6], "RPBE": [3.6, 5.5, 6.8], "range": [5.8, 4.8, 4.1], "range_without_RPBE": [4.2, 3.4, 2.9]}}}, "in_rev-vdW-DF2": {"apart": {"cyclo[CCCHCHCH]*": "C to 2 Ir (×2); C to 1 Ir (×2)", "CCHCHCHC*": "C to 2 Ir (×2); C to 1 Ir (×3)"}, "along_the_path": {"before": {"eV_against_the_top_on_the_structures_mesh": -0.93, "parting_C1–C2_Å": 1.49, "bonded": "C to 2 Ir (×2)"}, "top": {"eV_against_the_top_on_the_structures_mesh": 0.0, "parting_C1–C2_Å": 2.06, "bonded": "C to 2 Ir (×2)"}, "after": {"eV_against_the_top_on_the_structures_mesh": -0.35, "parting_C1–C2_Å": 2.73, "bonded": "C to 2 Ir (×2)"}}, "at_the_top": {"bonds_to_the_slab_Å": {"C1–Ir(s)": [1.99, 2.0], "C2–Ir(s)": [1.99, 2.0]}, "own_bonds_Å": {"C2–C3": 1.41, "C3–H4": 1.09, "C3–C5": 1.4, "C5–H6": 1.09, "C1–C7": 1.41, "C5–C7": 1.4, "C7–H8": 1.09}, "bader_charge_e": -0.4, "bader_charges_e": {"C1": -0.33, "C2": -0.33, "C3": 0.01, "H4": 0.08, "C5": 0.02, "H6": 0.05, "C7": 0.01, "H8": 0.08}, "work_function_eV": {"clean": 5.81, "with_it": 4.94}, "d_band_centre_of_the_bonded_atoms_when_clean_eV": -2.02, "largest_move_of_a_slab_atom_Å": 0.12, "wavenumbers_cm-1": "558i 74 79 153 258 338 379 466 519 673 719 763 769 915 1053 1080 1128 1174 1287 1414 1431 3073 3076 3118", "structure_Å": "C1 0.00 0.00 1.47; C2 2.06 0.00 1.47; C3 2.20 0.01 2.88; H4 3.20 0.01 3.31; C5 1.03 0.01 3.64; H6 1.03 0.01 4.73; C7 -0.14 0.00 2.88; H8 -1.14 0.01 3.31; Ir(s) -0.38 -1.40 0.10; Ir(s) -0.38 1.40 0.10; Ir(s) 2.44 -1.40 0.10; Ir(s) 2.43 1.40 0.10"}}, "run_times": ["a search for a fragment's poses with the learned potential PET-MAD (88 atoms): 610 s on 16 vCPUs (AMD EPYC).", "a search for a step's saddles with the learned potential PET-MAD (88 atoms): 617 s on 16 vCPUs (Intel Xeon).", "rev-vdW-DF2 search for a saddle and its ends in our DFT code, with the learned potential PET-MAD choosing the steps (88 atoms): 531 s on 16 vCPUs (AMD EPYC).", "rev-vdW-DF2 relaxation of a slab in our DFT code (80 atoms): 58 s on 16 vCPUs (Intel Xeon).", "rev-vdW-DF2 single point on a slab in our DFT code, with a search for lower electronic states, 3 runs (80 to 88 atoms): 29 to 641 s each on 16 vCPUs (AMD EPYC).", "r²SCAN+rVV10 single point on a slab in our DFT code, with a search for lower electronic states, 2 runs (80 to 88 atoms): 193 to 234 s each on 16 vCPUs (AMD EPYC).", "optB88-vdW single point on a slab in our DFT code, with a search for lower electronic states, 2 runs (80 to 88 atoms): 49 to 76 s each on 16 vCPUs (AMD EPYC).", "RPBE single point on a slab in our DFT code, with a search for lower electronic states, 2 runs (80 to 88 atoms): 56 to 210 s each on 16 vCPUs (AMD EPYC, Intel Xeon).", "searches for saddles and their ends with a learned potential, and not DFT (88 atoms): 21 s on one shared H100.", "rev-vdW-DF2 force constants of an adsorbate by finite differences in our DFT code, 2 runs (88 atoms): 706 to 708 s each on 16 vCPUs (AMD EPYC, Intel Xeon)."]}